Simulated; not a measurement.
{"formula": "RbB3O5", "space_group": "C2/c", "property": "effective masses", "method": {"name": "r²SCAN without spin–orbit coupling or phonons, as the bare bands' conductivity masses, averaged over each edge's carriers at 300 K", "program": "The DFT code and BoltzTraP2 26.3.1", "known_error": "We have no test on bands as narrow as its holes', whose masses depend strongly on the functional, and whose real carriers often hop as small polarons, while in our tests the electrons' masses of 12 semiconductors were 8% off HSE06's."}, "notes": ["A carrier's mass is the harmonic mean over directions.", "The distance to the next band is the least at one k-point, among the states within 0.1 eV of the edge.", "The remaining notes are on the crystal's structure and ground state.", "A real form can lie above another if it is made at high pressure or temperature. DFT can also misrank two forms, as r²SCAN puts rutile above anatase, and hcp Co above bcc.", "The gap in r²SCAN is typically 20 to 30% too narrow, by our tests."], "values": {"electron_mass_mₑ": 0.58, "electron_masses_by_direction_mₑ": {"at 8° from [101]": 0.47, "along b": 0.62, "at 4° from [10−1]": 0.68}, "electron_density_of_states_mass_mₑ": 0.57, "effective_density_of_conduction_states_at_300_K_per_cm3": 1.1e+19, "conduction_bottom_at": "Γ", "distance_to_the_next_conduction_band_eV": 0.93, "hole_mass_mₑ": 4.3, "hole_masses_by_direction_mₑ": {"along c": 1.8, "normal to the bc plane": 9.2, "along b": 24}, "hole_density_of_states_mass_mₑ": 5.3, "effective_density_of_valence_states_at_300_K_per_cm3": 3e+20, "valence_top_at": "Γ", "distance_to_the_next_valence_band_eV": 0.19}, "structure": {"cell": {"a": 9.852, "b": 8.873, "c": 9.193, "beta": 103.88}, "sites": [["Rb", "8f", 0.078, 0.1549, 0.4464], ["B", "8f", 0.0738, 0.4616, 0.9325], ["B", "8f", 0.1801, 0.2512, 0.8204], ["B", "8f", 0.2026, 0.492, 0.2358], ["O", "8f", 0.0819, 0.4916, 0.0971], ["O", "8f", 0.0911, 0.3036, 0.9041], ["O", "8f", 0.1546, 0.4418, 0.3644], ["O", "8f", 0.1865, 0.099, 0.799], ["O", "8f", 0.2454, 0.1489, 0.2431]], "relaxed_in": "r²SCAN", "starting_structure": "a calculated one from the Materials Project"}, "ground_state": {"method": "r²SCAN", "program": "dft", "energy_above_hull_meV_per_atom": 11, "magnetic_order": "none"}, "notes_on_the_results": {"notes": ["The remaining notes are on the crystal's structure and ground state.", "The crystal lies 11 meV per atom above another structure of this formula, one from the Materials Project in space group P2_12_12_1."]}, "run_times": {"this_property": ["r²SCAN single point with band energies, 5 runs (36 atoms, 30 k-points): from 16 s (bands at 44 k-points) to 50 s (bands at 280 k-points) on 16 vCPUs (AMD EPYC), summing to 2.5 min.", "BoltzTraP2, band interpolation and Boltzmann transport (36 atoms, 5 bands, 566 irreducible k-points): 4 s on 4 vCPUs (Intel Xeon).", "Together these used 41 vCPU-minutes."]}}